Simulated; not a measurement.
{"formula": "Ti2VC2", "space_group": "C2/m", "property": "phonon spectrum", "method": {"name": "harmonic phonons by finite displacements in r²SCAN", "program": "The DFT code for the forces and phonopy 4.13 for the interpolation, with our own scripts for the force constants and sums", "known_error": "In our tests on crystals that r²SCAN makes magnetic metals, the highest optical frequency at Γ, without any longitudinal shift, was typically 4% from the measured one and at worst 19% (12 crystals), but it gave a stable ferromagnet (hcp Co) a large imaginary mode in two programs."}, "notes": ["The force constants are from frozen waves at 14 distinct wavevectors, on a superlattice that is at least 14 Å across.", "The k-mesh stands for a supercell 44 Å across, and not the 48 or more that we aim at in a metal, to keep within our limits on one calculation's memory and time.", "The electrons are smeared by 0.15 eV, which weakens any anomaly that comes from the Fermi surface.", "The sums over the modes are given whether or not the crystal survives to each temperature, and leave out anharmonicity, thermal expansion, the electrons' part and the spins' part.", "The k-points can move a metal's low modes far: in our tests a denser mesh raised one by half in one metal, and made a large imaginary one real in another.", "The spectrum is that of this magnetic state, and weak moments that the real metal lacks could hide an instability.", "An instability that the Fermi surface causes between the calculated wavevectors could be missed, as could a weak one to a uniform strain.", "The Debye temperature is that of a Debye spectrum with the same mean frequency, and can lie far from the usual one, which rests on the sound waves.", "The dispersion's lines are in the reciprocal axes of the conventional cell, and run from Γ up to the wave that doubles the primitive cell. A point with * is interpolated, which is least sure for the lowest branches, and can make a real mode imaginary.", "Wavevectors q are in the reciprocal axes of the conventional cell.", "The remaining notes are on the crystal's structure and ground state.", "r²SCAN can give a metal moments that are too large, or that the real one lacks, and can choose the wrong order."], "values": {"has_imaginary_modes": false, "highest_frequency_cm-1": 711, "optical_frequencies_at_gamma_cm-1": [209, 238, 239, 249, 256, 260, 282, 304, 309, 310, 316, 324, 349, 350, 364, 567, 587, 591, 594, 605, 612, 615, 631, 658, 674, 682, 707], "frequencies_at_zone_boundary_cm-1": {"q = (0, 0, 1/2)": [110, 129, 153, 188, 192, 225, 239, 267, 276, 278, 301, 306, 322, 324, 325, 337, 348, 355, 579, 583, 583, 594, 604, 606, 610, 628, 656, 671, 685, 696], "q = (1, 0, 0)": [146, 161, 190, 201, 202, 223, 248, 253, 263, 265, 279, 291, 299, 320, 334, 340, 353, 364, 561, 580, 591, 595, 598, 600, 612, 623, 640, 661, 668, 704], "q = (1/2, 1/2, 0)": [157, 187, 190, 209, 212, 234, 251, 257, 263, 267, 285, 290, 300, 316, 322, 353, 382, 383, 567, 577, 581, 586, 607, 622, 624, 629, 659, 671, 697, 704], "q = (1/2, 1/2, 1/2)": [158, 195, 195, 220, 226, 237, 252, 255, 258, 270, 271, 285, 297, 315, 336, 346, 372, 374, 570, 582, 584, 585, 604, 609, 632, 639, 653, 674, 690, 697], "q = (1, 0, 1/2)": [165, 170, 171, 203, 208, 235, 249, 258, 266, 271, 273, 286, 291, 327, 328, 330, 346, 357, 574, 577, 578, 592, 595, 614, 617, 620, 631, 661, 681, 700]}, "dispersion_cm-1": {"(ζ, 0, 0)": {"ζ = 0": [0, 0, 0, 209, 238, 239, 249, 256, 260, 282, 304, 309, 310, 316, 324, 349, 350, 364, 567, 587, 591, 594, 605, 612, 615, 631, 658, 674, 682, 707], "ζ = 1/2": [92, 94, 161, 201, 224, 231, 236, 264, 266, 274, 277, 299, 309, 319, 329, 344, 356, 363, 565, 581, 589, 594, 604, 604, 611, 622, 651, 666, 676, 708], "ζ = 1": [146, 161, 190, 201, 202, 223, 248, 253, 263, 265, 279, 291, 299, 320, 334, 340, 353, 364, 561, 580, 591, 595, 598, 600, 612, 623, 640, 661, 668, 704]}, "(0, ζ, 0)": {"ζ = 0": [0, 0, 0, 209, 238, 239, 249, 256, 260, 282, 304, 309, 310, 316, 324, 349, 350, 364, 567, 587, 591, 594, 605, 612, 615, 631, 658, 674, 682, 707], "ζ = 1/2": [160, 169, 187, 203, 225, 236, 247, 258, 263, 270, 278, 289, 305, 319, 338, 342, 379, 384, 565, 576, 580, 587, 609, 614, 625, 629, 664, 676, 688, 704], "ζ = 1": [146, 161, 190, 201, 202, 223, 248, 253, 263, 265, 279, 291, 299, 320, 334, 340, 353, 364, 561, 580, 591, 595, 598, 600, 612, 623, 640, 661, 668, 704]}, "(0, 0, ζ)": {"ζ = 0": [0, 0, 0, 209, 238, 239, 249, 256, 260, 282, 304, 309, 310, 316, 324, 349, 350, 364, 567, 587, 591, 594, 605, 612, 615, 631, 658, 674, 682, 707], "ζ = 1/4*": [67, 78, 122, 190, 219, 223, 249, 270, 273, 280, 303, 305, 317, 319, 328, 335, 350, 361, 571, 584, 588, 594, 605, 611, 612, 630, 660, 664, 691, 699], "ζ = 1/2": [110, 129, 153, 188, 192, 225, 239, 267, 276, 278, 301, 306, 322, 324, 325, 337, 348, 355, 579, 583, 583, 594, 604, 606, 610, 628, 656, 671, 685, 696]}}, "density_of_states": {"bin_width_cm-1": 40, "percent_of_modes": [0, 0, 1, 3, 6, 9, 14, 12, 9, 5, 0, 0, 0, 0, 14, 13, 7, 6]}, "mean_frequency_cm-1": 409, "mean_frequency_by_element_cm-1": {"Ti": 290, "V": 263, "C": 601}, "debye_temperature_of_the_mean_frequency_K": 785, "widest_gap_cm-1": 173, "branch_groups": [{"branches": 18, "range_cm-1": [0, 385], "kinetic_energy_percent": {"Ti": 64, "V": 32}}, {"branches": 12, "range_cm-1": [558, 711], "kinetic_energy_percent": {"C": 94}}], "zero_point_energy_meV_per_atom": 76.1, "vibrational_free_energy_meV_per_atom": {"50 K": 76, "100 K": 75, "200 K": 70, "298 K": 58, "600 K": -14, "1000 K": -162}, "vibrational_entropy_J_per_K_mol_atoms": {"50 K": 0.3, "100 K": 2.3, "200 K": 8.7, "298 K": 15.0, "600 K": 29.5, "1000 K": 41.5}, "isochoric_heat_capacity_J_per_K_mol_atoms": {"50 K": 1.0, "100 K": 5.5, "200 K": 13.4, "298 K": 17.9, "600 K": 22.7, "1000 K": 24.1}, "isochoric_specific_heat_at_298_K_J_per_g_K": 0.525, "mean_on_site_force_constant_N_per_m": {"Ti": 260, "V": 242, "C": 263}, "rms_displacement_along_one_axis_at_298_K_Å": {"Ti": 0.054, "V": 0.058, "C": 0.06}, "rms_displacement_along_one_axis_at_0_K_Å": {"Ti": 0.037, "V": 0.038, "C": 0.05}, "rms_displacement_by_axis_at_298_K_Å": {"Ti": {"a": 0.053, "b": 0.053, "c": 0.054}, "V": {"a": 0.056, "b": 0.066, "c": 0.055}, "C": {"a": 0.059, "b": 0.06, "c": 0.06}}}, "structure": {"cell": {"a": 9.592, "b": 4.34, "c": 5.967, "beta": 111.72}, "sites": [["Ti", "4i", 0.0139, 0, 0.2474], ["Ti", "4i", 0.3329, 0, 0.9169], ["V", "4i", 0.3473, 0, 0.4033], ["C", "4i", 0.1699, 0, 0.0881], ["C", "4i", 0.4958, 0, 0.7401]], "relaxed_in": "r²SCAN", "starting_structure": "a calculated one from the Alexandria database"}, "ground_state": {"method": "r²SCAN", "program": "dft", "energy_above_hull_meV_per_atom": 73, "magnetic_order": "antiferromagnetic"}, "notes_on_the_results": {"notes": ["The zone's boundary is listed only where a wave doubles the cell. The softest mode there has 76% of its kinetic energy on Ti and 17% on C, and moves the atoms mostly along b.", "The forces are those of its calculated antiferromagnetic order at 0 K."]}, "run_times": {"this_property": ["r²SCAN single point, 179 runs (spin-polarised): from 33 s (20 atoms, 288 k-points) to 14 min (80 atoms, 72 k-points) on 16 vCPUs, summing to 14 h.", "phonopy, phonon spectrum and thermal properties from given force constants (10 atoms): 2 s on 4 vCPUs (AMD EPYC).", "phonopy, phonon density of states from given force constants (10 atoms): 2 s on 4 vCPUs (AMD EPYC).", "phonopy, phonon dispersion from given force constants (10 atoms): 2 s on 4 vCPUs (AMD EPYC).", "Together these used 221 vCPU-hours."]}}